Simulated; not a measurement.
{"formula": "SrAgScSe3", "space_group": "P2_1/m", "property": "elastic stiffness", "method": {"name": "r²SCAN, from the stresses under strains of about 1% with the atoms relaxed, at 0 K", "program": "dft", "known_error": "In our tests of r²SCAN on semiconductors and insulators without moments, the bulk modulus was typically 6% from the measured one (167 crystals), and the shear modulus 4%, mostly too high (57)."}, "notes": ["The constants are the independent ones, in Voigt's notation, with x along a and y in the plane of a and b.", "The first three moduli are a polycrystal's, as Hill's means of Reuss's and Voigt's bounds, and they give the sound speeds and the Debye temperature. The hydrostatic bulk modulus is a single crystal's, in the limit of zero pressure. The minimum conductivity is Cahill's estimate of what vibrations alone would carry in the same solid fully disordered, at high temperature, and isn't the crystal's.", "An elastically stable crystal can still have unstable vibrations.", "The remaining notes are on the crystal's structure and ground state.", "r²SCAN puts Cu's and Ag's filled d levels too high, so such a compound's gap is typically 0.6 to 1.1 eV too narrow, and can close."], "values": {"bulk_modulus_GPa": 50.3, "shear_modulus_GPa": 25.1, "young_modulus_GPa": 64.6, "poisson_ratio": 0.29, "elastically_stable": true, "elastic_constants_GPa": {"C11": 61.6, "C12": 28.3, "C13": 41.5, "C22": 106, "C23": 37.1, "C33": 86.3, "C44": 28.5, "C55": 22.3, "C66": 38.5, "C15": -9.5, "C25": 1.7, "C35": 4.4, "C46": 0.8}, "density_g_per_cm3": 5.4, "hydrostatic_bulk_modulus_GPa": 48.5, "bulk_modulus_bounds_GPa": [48.5, 52.0], "shear_modulus_bounds_GPa": [22.6, 27.7], "universal_anisotropy_index": 1.2, "bulk_over_shear_modulus": 2.0, "young_moduli_along_x_y_z_GPa": [34.3, 87.3, 50.3], "linear_compressibilities_along_x_y_z_per_TPa": [12.4, 4.88, 3.29], "longitudinal_sound_speed_km_per_s": 3.94, "transverse_sound_speed_km_per_s": 2.16, "mean_sound_speed_km_per_s": 2.41, "debye_temperature_K": 247, "minimum_lattice_thermal_conductivity_W_per_m_K": 0.54}, "structure": {"cell": {"a": 8.125, "b": 4.069, "c": 9.232, "beta": 105.75}, "sites": [["Ag", "2e", 0.0919, 0.25, 0.089], ["Sr", "2e", 0.212, 0.25, 0.7521], ["Sc", "2e", 0.6774, 0.25, 0.6604], ["Se", "2e", 0.1021, 0.25, 0.3728], ["Se", "2e", 0.5551, 0.25, 0.3545], ["Se", "2e", 0.7231, 0.25, 0.9675]], "relaxed_in": "r²SCAN", "starting_structure": "a calculated one from the Alexandria database"}, "ground_state": {"method": "r²SCAN", "program": "dft", "energy_above_hull_meV_per_atom": 18, "magnetic_order": "none"}, "run_times": {"this_property": ["r²SCAN relaxation in a fixed cell for the elastic constants, 9 runs (12 atoms, 192 k-points): from 17 s (2 steps) to 57 s (4 steps) on 16 vCPUs (AMD EPYC), summing to 5.4 min."]}}